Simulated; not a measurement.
{"formula": "AlMoSbO6", "space_group": "P-31c", "property": "band gap and magnetic moments under pressure", "method": {"name": "r²SCAN, from cells of slightly less and more volume with the shape and atoms relaxed, at 0 K", "program": "dft", "known_error": "In our tests of r²SCAN on nine mostly stiff crystals without moments, the gap's dE/d ln V was on average 1.0 eV from the measured one and its dE/dP 7 meV per GPa, though a soft crystal's error per GPa can be many times that, and those tests say nothing of a magnet's slopes."}, "notes": ["The slopes leave out spin–orbit coupling, which can change them.", "The remaining notes are on the crystal's structure and ground state.", "r²SCAN can choose the wrong magnetic order, or give one to a crystal that really has none."], "caution": "Some of these results are doubtful; see the notes after them.", "structure": {"cell": {"a": 4.972, "c": 8.845}, "sites": [["Al", "2c", "1/3", "2/3", 0.25], ["Mo", "2b", 0, 0, 0], ["Sb", "2d", "2/3", "1/3", 0.25], ["O", "12i", 0.0131, 0.3458, 0.1324]], "relaxed_in": "r²SCAN", "starting_structure": "a calculated one from the Alexandria database"}, "values": {"gap_slope_with_pressure_meV_per_GPa": -1.9, "gap_slope_with_log_volume_eV": 0.44, "least_direct_gap_slope_with_log_volume_eV": 0.4, "log_moment_slope_with_log_volume": 0.2, "hydrostatic_bulk_modulus_GPa": 227}, "ground_state": {"method": "r²SCAN", "program": "dft", "energy_above_hull_meV_per_atom": 127, "band_gap_eV": 0.56, "band_gap_with_spin_orbit_eV": 0.55, "magnetic_order": "antiferromagnetic"}, "notes_on_the_results": {"notes": ["With 2% less and more volume (steps of 0.02 in ln V), and the shape and atoms relaxed, in the same magnetic order, the pressure changes by +4.72 and −4.34 GPa, which is a bulk modulus of 227 GPa. Each 1% of volume changes a by 0.27% and c by 0.47%.", "The r²SCAN gap changes by −10 meV when squeezed and by +8 meV when stretched, so dE/d ln V is 0.44 eV and dE/dP is −1.9 meV per GPa.", "The least direct gap changes by −9 meV when squeezed and by +7 meV when stretched, so its dE/d ln V is 0.40 eV and its dE/dP is −1.8 meV per GPa.", "The integral of the spin density's size, which is 0.22 μB per atom, changes by −0.38% when squeezed and by +0.42% when stretched, so d ln m/d ln V is 0.20.", "A slope of under 1 eV in the volume is within the method's error, so even its sign is unsure.", "The remaining notes are on the crystal's structure and ground state.", "In rougher runs, whose k-points may differ, another magnetic order lies only 3.1 meV per Mo above the one that is given, and has a gap in r²SCAN that is about 0.3 eV narrower.", "Without a U, the gap in r²SCAN of a compound with moments on an open d shell can be several times too narrow."]}, "run_times": {"this_property": ["r²SCAN relaxation in a fixed cell, 7 runs (72 atoms, 60 k-points, spin-polarised): from 94 s (1 step) to 5.3 min (6 steps) on 16 vCPUs (Intel Xeon), summing to 22 min.", "r²SCAN single point with band energies, 3 runs (72 atoms, 60 k-points, bands at 46 k-points, spin-polarised): 1.9 to 2.9 min each on 16 vCPUs (Intel Xeon), summing to 6.9 min.", "Together these used 7.8 vCPU-hours."]}}